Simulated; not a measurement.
{"series": "dissociative adsorption, as the face changes (reaction: SiHCl₃(g) → SiHCl₂* + Cl*; crystal: Si; cover of the other sites: H)", "what_changes": "the face", "about": "These values are gathered from the members' own records, and the series may have further members that aren't given here. A pair of members is compared in the methods that have both. The methods disagree on it if two put it in opposite orders, each by more than any stated margin, and it's otherwise too close to tell if one is within that margin. Signs are counted likewise. A percentage is null where the mean size is within the margin. Agreement between methods doesn't show that they're right.", "quantities": [{"quantity": "the barrier from the lowest earlier minimum on the surface to the saddle, in eV", "methods_and_checks": [{"for": ["(001)-2×1 with rebonded SB steps, at two neighbouring rebonded atoms at a step's foot (bare Si and bare Si)", "(001)-2×1 with unrebonded SB steps, at two neighbouring atoms of a step's edge (bare Si and bare Si)", "(111), at two neighbouring top atoms (bare Si and bare Si)"], "about": "Plane-wave PAW DFT on slabs in the DFT code, with no zero-point terms. A learned potential proposed the structures, r²SCAN+rVV10 converged them, and any other method is a single point on those. This sort of step missed our check against measurements. Against 3 measured activation energies of hydrides' and HCl's sticking on Si(001) and Ge(001), with zero-point terms added and the lowest of our mechanisms for each, r²SCAN+rVV10 was off by 0.33 eV on average (98% of their mean size), and too low in each. On the same structures the error was 0.26 eV (77%) in HSE06-D3(BJ), 0.21 eV (62%) in rev-vdW-DF2, 0.19 eV (57%) in RPBE. An apparent activation energy of sticking is only a rough measure of the saddle's energy from the gas. RPBE has no dispersion term, so can put a state that dispersion binds, as it does a large adsorbed molecule, far too high. The methods' agreement is therefore also counted without it."}, {"for": ["(001)-2×1, at the two atoms of one dimer (bare Si and bare Si)", "(110), at two bonded surface atoms (bare Si and bare Si)"], "about": "Plane-wave PAW DFT on slabs in the DFT code, with no zero-point terms. A learned potential proposed the structures, r²SCAN+rVV10 converged them, and any other method is a single point on those. This sort of step missed our check against measurements. Against 3 measured activation energies of hydrides' and HCl's sticking on Si(001) and Ge(001), with zero-point terms added and the lowest of our mechanisms for each, r²SCAN+rVV10 was off by 0.33 eV on average (98% of their mean size), and too low in each. On the same structures the error was 0.26 eV (77%) in HSE06-D3(BJ), 0.21 eV (62%) in rev-vdW-DF2, 0.19 eV (57%) in RPBE. An apparent activation energy of sticking is only a rough measure of the saddle's energy from the gas. RPBE has no dispersion term, so can put a state that dispersion binds, as it does a large adsorbed molecule, far too high. The methods' agreement is therefore also counted without it. A value “on a cluster” is a hybrid's on the slab, corrected to the named method on a cluster that is cut from it, and so isn't independent of that hybrid's."}], "members": [{"member": "(001)-2×1 with rebonded SB steps, at two neighbouring rebonded atoms at a step's foot (bare Si and bare Si)", "note": "Its own record lists a doubt.", "r²SCAN+rVV10": 0.4, "HSE06-D3(BJ)": 0.34, "rev-vdW-DF2": 0.15, "RPBE": 0.2}, {"member": "(001)-2×1 with unrebonded SB steps, at two neighbouring atoms of a step's edge (bare Si and bare Si)", "note": "Its own record lists a doubt.", "r²SCAN+rVV10": 0.63, "HSE06-D3(BJ)": 0.57, "rev-vdW-DF2": 0.36, "RPBE": 0.76}, {"member": "(001)-2×1, at the two atoms of one dimer (bare Si and bare Si)", "r²SCAN+rVV10": 0.18, "HSE06-D3(BJ)": 0.14, "rev-vdW-DF2": 0.19, "RPBE": 0.27, "ωB97M-V on a cluster": 0.2}, {"member": "(110), at two bonded surface atoms (bare Si and bare Si)", "r²SCAN+rVV10": 0.19, "CCSD(T) on a cluster": 0.28, "HSE06-D3(BJ)": 0.18, "rev-vdW-DF2": 0.2, "RPBE": 0.34, "ωB97M-V on a cluster": 0.23}, {"member": "(111), at two neighbouring top atoms (bare Si and bare Si)", "r²SCAN+rVV10": 0.33, "HSE06-D3(BJ)": 0.3, "rev-vdW-DF2": 0.09, "RPBE": 0.29}], "agreement": {"margin": 0.03, "all methods but RPBE and ωB97M-V on a cluster and CCSD(T) on a cluster": {"on_each_member's_sign": {"agree": 5, "disagree": 0}, "on_each_pair's_order": {"agree": 5, "disagree": 4, "too_close_to_tell": 1}}, "all methods": {"on_each_member's_sign": {"agree": 5, "disagree": 0}, "on_each_pair's_order": {"agree": 4, "disagree": 5, "too_close_to_tell": 1}}, "HSE06-D3(BJ) against r²SCAN+rVV10": {"on_each_member's_sign": {"agree": 5, "disagree": 0}, "on_each_pair's_order": {"agree": 9, "disagree": 0, "too_close_to_tell": 1}, "mean_difference": -0.04, "mean_absolute_difference_as_percent_of_the_mean_size": 11.6, "mean_absolute_difference_in_changes_between_members_as_percent_of_their_mean_size": 11.7}, "rev-vdW-DF2 against r²SCAN+rVV10": {"on_each_member's_sign": {"agree": 5, "disagree": 0}, "on_each_pair's_order": {"agree": 5, "disagree": 4, "too_close_to_tell": 1}, "mean_difference": -0.148, "mean_absolute_difference_as_percent_of_the_mean_size": 45.1, "mean_absolute_difference_in_changes_between_members_as_percent_of_their_mean_size": 73.9}, "RPBE against r²SCAN+rVV10": {"on_each_member's_sign": {"agree": 5, "disagree": 0}, "on_each_pair's_order": {"agree": 4, "disagree": 4, "too_close_to_tell": 2}, "mean_difference": 0.026, "mean_absolute_difference_as_percent_of_the_mean_size": 35.3, "mean_absolute_difference_in_changes_between_members_as_percent_of_their_mean_size": 78.4}, "ωB97M-V on a cluster against r²SCAN+rVV10": {"on_each_member's_sign": {"agree": 2, "disagree": 0}, "on_each_pair's_order": {"agree": 0, "disagree": 0, "too_close_to_tell": 1}, "mean_difference": 0.03, "mean_absolute_difference_as_percent_of_the_mean_size": 16.2, "mean_absolute_difference_in_changes_between_members_as_percent_of_their_mean_size": null}}}, {"quantity": "the largest rise on the whole way from the reactants to the products, any desorption included, in eV", "methods_and_checks": [{"for": ["(001)-2×1 with rebonded SB steps, at two neighbouring rebonded atoms at a step's foot (bare Si and bare Si)", "(001)-2×1 with unrebonded SB steps, at two neighbouring atoms of a step's edge (bare Si and bare Si)", "(111), at two neighbouring top atoms (bare Si and bare Si)"], "about": "Plane-wave PAW DFT on slabs in the DFT code, with no zero-point terms. A learned potential proposed the structures, r²SCAN+rVV10 converged them, and any other method is a single point on those. This sort of step missed our check against measurements. Against 3 measured activation energies of hydrides' and HCl's sticking on Si(001) and Ge(001), with zero-point terms added and the lowest of our mechanisms for each, r²SCAN+rVV10 was off by 0.33 eV on average (98% of their mean size), and too low in each. On the same structures the error was 0.26 eV (77%) in HSE06-D3(BJ), 0.21 eV (62%) in rev-vdW-DF2, 0.19 eV (57%) in RPBE. An apparent activation energy of sticking is only a rough measure of the saddle's energy from the gas. RPBE has no dispersion term, so can put a state that dispersion binds, as it does a large adsorbed molecule, far too high. The methods' agreement is therefore also counted without it."}, {"for": ["(001)-2×1, at the two atoms of one dimer (bare Si and bare Si)", "(110), at two bonded surface atoms (bare Si and bare Si)"], "about": "Plane-wave PAW DFT on slabs in the DFT code, with no zero-point terms. A learned potential proposed the structures, r²SCAN+rVV10 converged them, and any other method is a single point on those. This sort of step missed our check against measurements. Against 3 measured activation energies of hydrides' and HCl's sticking on Si(001) and Ge(001), with zero-point terms added and the lowest of our mechanisms for each, r²SCAN+rVV10 was off by 0.33 eV on average (98% of their mean size), and too low in each. On the same structures the error was 0.26 eV (77%) in HSE06-D3(BJ), 0.21 eV (62%) in rev-vdW-DF2, 0.19 eV (57%) in RPBE. An apparent activation energy of sticking is only a rough measure of the saddle's energy from the gas. RPBE has no dispersion term, so can put a state that dispersion binds, as it does a large adsorbed molecule, far too high. The methods' agreement is therefore also counted without it. A value “on a cluster” is a hybrid's on the slab, corrected to the named method on a cluster that is cut from it, and so isn't independent of that hybrid's."}], "members": [{"member": "(001)-2×1 with rebonded SB steps, at two neighbouring rebonded atoms at a step's foot (bare Si and bare Si)", "note": "Its own record lists a doubt.", "r²SCAN+rVV10": 0.4, "HSE06-D3(BJ)": 0.34, "rev-vdW-DF2": 0.15, "RPBE": 0.45}, {"member": "(001)-2×1 with unrebonded SB steps, at two neighbouring atoms of a step's edge (bare Si and bare Si)", "note": "Its own record lists a doubt.", "r²SCAN+rVV10": 0.63, "HSE06-D3(BJ)": 0.57, "rev-vdW-DF2": 0.36, "RPBE": 1.08}, {"member": "(001)-2×1, at the two atoms of one dimer (bare Si and bare Si)", "r²SCAN+rVV10": 0.18, "HSE06-D3(BJ)": 0.14, "rev-vdW-DF2": 0.19, "RPBE": 0.43, "ωB97M-V on a cluster": 0.2}, {"member": "(110), at two bonded surface atoms (bare Si and bare Si)", "r²SCAN+rVV10": 0.19, "CCSD(T) on a cluster": 0.28, "HSE06-D3(BJ)": 0.18, "rev-vdW-DF2": 0.2, "RPBE": 0.56, "ωB97M-V on a cluster": 0.23}, {"member": "(111), at two neighbouring top atoms (bare Si and bare Si)", "r²SCAN+rVV10": 0.33, "HSE06-D3(BJ)": 0.3, "rev-vdW-DF2": 0.09, "RPBE": 0.49}], "agreement": {"margin": 0.03, "all methods but RPBE and ωB97M-V on a cluster and CCSD(T) on a cluster": {"on_each_member's_sign": {"agree": 5, "disagree": 0}, "on_each_pair's_order": {"agree": 5, "disagree": 4, "too_close_to_tell": 1}}, "all methods": {"on_each_member's_sign": {"agree": 5, "disagree": 0}, "on_each_pair's_order": {"agree": 4, "disagree": 5, "too_close_to_tell": 1}}, "HSE06-D3(BJ) against r²SCAN+rVV10": {"on_each_member's_sign": {"agree": 5, "disagree": 0}, "on_each_pair's_order": {"agree": 9, "disagree": 0, "too_close_to_tell": 1}, "mean_difference": -0.04, "mean_absolute_difference_as_percent_of_the_mean_size": 11.6, "mean_absolute_difference_in_changes_between_members_as_percent_of_their_mean_size": 11.7}, "rev-vdW-DF2 against r²SCAN+rVV10": {"on_each_member's_sign": {"agree": 5, "disagree": 0}, "on_each_pair's_order": {"agree": 5, "disagree": 4, "too_close_to_tell": 1}, "mean_difference": -0.148, "mean_absolute_difference_as_percent_of_the_mean_size": 45.1, "mean_absolute_difference_in_changes_between_members_as_percent_of_their_mean_size": 73.9}, "RPBE against r²SCAN+rVV10": {"on_each_member's_sign": {"agree": 5, "disagree": 0}, "on_each_pair's_order": {"agree": 5, "disagree": 3, "too_close_to_tell": 2}, "mean_difference": 0.256, "mean_absolute_difference_as_percent_of_the_mean_size": 74.0, "mean_absolute_difference_in_changes_between_members_as_percent_of_their_mean_size": 91.0}, "ωB97M-V on a cluster against r²SCAN+rVV10": {"on_each_member's_sign": {"agree": 2, "disagree": 0}, "on_each_pair's_order": {"agree": 0, "disagree": 0, "too_close_to_tell": 1}, "mean_difference": 0.03, "mean_absolute_difference_as_percent_of_the_mean_size": 16.2, "mean_absolute_difference_in_changes_between_members_as_percent_of_their_mean_size": null}}}, {"quantity": "the saddle's energy from the gas, in eV", "methods_and_checks": [{"for": ["(001)-2×1 with rebonded SB steps, at two neighbouring rebonded atoms at a step's foot (bare Si and bare Si)", "(001)-2×1 with unrebonded SB steps, at two neighbouring atoms of a step's edge (bare Si and bare Si)", "(111), at two neighbouring top atoms (bare Si and bare Si)"], "about": "Plane-wave PAW DFT on slabs in the DFT code, with no zero-point terms. A learned potential proposed the structures, r²SCAN+rVV10 converged them, and any other method is a single point on those. This sort of step missed our check against measurements. Against 3 measured activation energies of hydrides' and HCl's sticking on Si(001) and Ge(001), with zero-point terms added and the lowest of our mechanisms for each, r²SCAN+rVV10 was off by 0.33 eV on average (98% of their mean size), and too low in each. On the same structures the error was 0.26 eV (77%) in HSE06-D3(BJ), 0.21 eV (62%) in rev-vdW-DF2, 0.19 eV (57%) in RPBE. An apparent activation energy of sticking is only a rough measure of the saddle's energy from the gas. RPBE has no dispersion term, so can put a state that dispersion binds, as it does a large adsorbed molecule, far too high. The methods' agreement is therefore also counted without it."}, {"for": ["(001)-2×1, at the two atoms of one dimer (bare Si and bare Si)", "(110), at two bonded surface atoms (bare Si and bare Si)"], "about": "Plane-wave PAW DFT on slabs in the DFT code, with no zero-point terms. A learned potential proposed the structures, r²SCAN+rVV10 converged them, and any other method is a single point on those. This sort of step missed our check against measurements. Against 3 measured activation energies of hydrides' and HCl's sticking on Si(001) and Ge(001), with zero-point terms added and the lowest of our mechanisms for each, r²SCAN+rVV10 was off by 0.33 eV on average (98% of their mean size), and too low in each. On the same structures the error was 0.26 eV (77%) in HSE06-D3(BJ), 0.21 eV (62%) in rev-vdW-DF2, 0.19 eV (57%) in RPBE. An apparent activation energy of sticking is only a rough measure of the saddle's energy from the gas. RPBE has no dispersion term, so can put a state that dispersion binds, as it does a large adsorbed molecule, far too high. The methods' agreement is therefore also counted without it. A value “on a cluster” is a hybrid's on the slab, corrected to the named method on a cluster that is cut from it, and so isn't independent of that hybrid's."}], "members": [{"member": "(001)-2×1 with rebonded SB steps, at two neighbouring rebonded atoms at a step's foot (bare Si and bare Si)", "note": "Its own record lists a doubt.", "r²SCAN+rVV10": 0.01, "HSE06-D3(BJ)": -0.24, "rev-vdW-DF2": -0.26, "RPBE": 0.45}, {"member": "(001)-2×1 with unrebonded SB steps, at two neighbouring atoms of a step's edge (bare Si and bare Si)", "note": "Its own record lists a doubt.", "r²SCAN+rVV10": 0.25, "HSE06-D3(BJ)": -0.01, "rev-vdW-DF2": -0.03, "RPBE": 1.08}, {"member": "(001)-2×1, at the two atoms of one dimer (bare Si and bare Si)", "r²SCAN+rVV10": -0.18, "HSE06-D3(BJ)": -0.39, "rev-vdW-DF2": -0.19, "RPBE": 0.43, "ωB97M-V on a cluster": -0.29}, {"member": "(110), at two bonded surface atoms (bare Si and bare Si)", "r²SCAN+rVV10": -0.18, "CCSD(T) on a cluster": -0.14, "HSE06-D3(BJ)": -0.37, "rev-vdW-DF2": -0.17, "RPBE": 0.56, "ωB97M-V on a cluster": -0.27}, {"member": "(111), at two neighbouring top atoms (bare Si and bare Si)", "r²SCAN+rVV10": 0.0, "HSE06-D3(BJ)": -0.22, "rev-vdW-DF2": -0.27, "RPBE": 0.49}], "agreement": {"margin": 0.03, "all methods but RPBE and ωB97M-V on a cluster and CCSD(T) on a cluster": {"on_each_member's_sign": {"agree": 2, "disagree": 0, "too_close_to_tell": 3}, "on_each_pair's_order": {"agree": 4, "disagree": 4, "too_close_to_tell": 2}}, "all methods": {"on_each_member's_sign": {"agree": 0, "disagree": 4, "too_close_to_tell": 1}, "on_each_pair's_order": {"agree": 4, "disagree": 4, "too_close_to_tell": 2}}, "HSE06-D3(BJ) against r²SCAN+rVV10": {"on_each_member's_sign": {"agree": 2, "disagree": 0, "too_close_to_tell": 3}, "on_each_pair's_order": {"agree": 8, "disagree": 0, "too_close_to_tell": 2}, "mean_difference": -0.226, "mean_absolute_difference_as_percent_of_the_mean_size": 182.3, "mean_absolute_difference_in_changes_between_members_as_percent_of_their_mean_size": 17.1}, "rev-vdW-DF2 against r²SCAN+rVV10": {"on_each_member's_sign": {"agree": 2, "disagree": 0, "too_close_to_tell": 3}, "on_each_pair's_order": {"agree": 4, "disagree": 4, "too_close_to_tell": 2}, "mean_difference": -0.164, "mean_absolute_difference_as_percent_of_the_mean_size": 135.5, "mean_absolute_difference_in_changes_between_members_as_percent_of_their_mean_size": 80.0}, "RPBE against r²SCAN+rVV10": {"on_each_member's_sign": {"agree": 1, "disagree": 2, "too_close_to_tell": 2}, "on_each_pair's_order": {"agree": 5, "disagree": 2, "too_close_to_tell": 3}, "mean_difference": 0.622, "mean_absolute_difference_as_percent_of_the_mean_size": 501.6, "mean_absolute_difference_in_changes_between_members_as_percent_of_their_mean_size": 98.1}, "ωB97M-V on a cluster against r²SCAN+rVV10": {"on_each_member's_sign": {"agree": 2, "disagree": 0}, "on_each_pair's_order": {"agree": 0, "disagree": 0, "too_close_to_tell": 1}, "mean_difference": -0.1, "mean_absolute_difference_as_percent_of_the_mean_size": 55.6, "mean_absolute_difference_in_changes_between_members_as_percent_of_their_mean_size": null}}}, {"quantity": "the adsorption energy, in eV", "methods_and_checks": [{"for": ["(001)-2×1 with rebonded SB steps, at two neighbouring rebonded atoms at a step's foot (bare Si and bare Si)", "(001)-2×1 with unrebonded SB steps, at two neighbouring atoms of a step's edge (bare Si and bare Si)", "(111), at two neighbouring top atoms (bare Si and bare Si)"], "about": "Plane-wave PAW DFT on slabs in the DFT code, with no zero-point terms. A learned potential proposed the structures, r²SCAN+rVV10 converged them, and any other method is a single point on those. This sort of step missed our check against measurements. Against 3 measured activation energies of hydrides' and HCl's sticking on Si(001) and Ge(001), with zero-point terms added and the lowest of our mechanisms for each, r²SCAN+rVV10 was off by 0.33 eV on average (98% of their mean size), and too low in each. On the same structures the error was 0.26 eV (77%) in HSE06-D3(BJ), 0.21 eV (62%) in rev-vdW-DF2, 0.19 eV (57%) in RPBE. An apparent activation energy of sticking is only a rough measure of the saddle's energy from the gas. RPBE has no dispersion term, so can put a state that dispersion binds, as it does a large adsorbed molecule, far too high. The methods' agreement is therefore also counted without it."}, {"for": ["(001)-2×1, at the two atoms of one dimer (bare Si and bare Si)", "(110), at two bonded surface atoms (bare Si and bare Si)"], "about": "Plane-wave PAW DFT on slabs in the DFT code, with no zero-point terms. A learned potential proposed the structures, r²SCAN+rVV10 converged them, and any other method is a single point on those. This sort of step missed our check against measurements. Against 3 measured activation energies of hydrides' and HCl's sticking on Si(001) and Ge(001), with zero-point terms added and the lowest of our mechanisms for each, r²SCAN+rVV10 was off by 0.33 eV on average (98% of their mean size), and too low in each. On the same structures the error was 0.26 eV (77%) in HSE06-D3(BJ), 0.21 eV (62%) in rev-vdW-DF2, 0.19 eV (57%) in RPBE. An apparent activation energy of sticking is only a rough measure of the saddle's energy from the gas. RPBE has no dispersion term, so can put a state that dispersion binds, as it does a large adsorbed molecule, far too high. The methods' agreement is therefore also counted without it. A value “on a cluster” is a hybrid's on the slab, corrected to the named method on a cluster that is cut from it, and so isn't independent of that hybrid's."}], "members": [{"member": "(001)-2×1 with rebonded SB steps, at two neighbouring rebonded atoms at a step's foot (bare Si and bare Si)", "note": "Its own record lists a doubt.", "r²SCAN+rVV10": -0.39, "HSE06-D3(BJ)": -0.58, "rev-vdW-DF2": -0.41, "RPBE": 0.24}, {"member": "(001)-2×1 with unrebonded SB steps, at two neighbouring atoms of a step's edge (bare Si and bare Si)", "note": "Its own record lists a doubt.", "r²SCAN+rVV10": -0.38, "HSE06-D3(BJ)": -0.58, "rev-vdW-DF2": -0.39, "RPBE": 0.31}, {"member": "(001)-2×1, at the two atoms of one dimer (bare Si and bare Si)", "r²SCAN+rVV10": -0.36, "HSE06-D3(BJ)": -0.52, "rev-vdW-DF2": -0.38, "RPBE": 0.15, "ωB97M-V on a cluster": -0.5}, {"member": "(110), at two bonded surface atoms (bare Si and bare Si)", "r²SCAN+rVV10": -0.37, "CCSD(T) on a cluster": -0.43, "HSE06-D3(BJ)": -0.54, "rev-vdW-DF2": -0.38, "RPBE": 0.22, "ωB97M-V on a cluster": -0.5}, {"member": "(111), at two neighbouring top atoms (bare Si and bare Si)", "r²SCAN+rVV10": -0.33, "HSE06-D3(BJ)": -0.52, "rev-vdW-DF2": -0.36, "RPBE": 0.2}], "agreement": {"margin": 0.03, "all methods but RPBE and ωB97M-V on a cluster and CCSD(T) on a cluster": {"on_each_member's_sign": {"agree": 5, "disagree": 0}, "on_each_pair's_order": {"agree": 1, "disagree": 0, "too_close_to_tell": 9}}, "all methods": {"on_each_member's_sign": {"agree": 0, "disagree": 5}, "on_each_pair's_order": {"agree": 0, "disagree": 5, "too_close_to_tell": 5}}, "HSE06-D3(BJ) against r²SCAN+rVV10": {"on_each_member's_sign": {"agree": 5, "disagree": 0}, "on_each_pair's_order": {"agree": 2, "disagree": 0, "too_close_to_tell": 8}, "mean_difference": -0.182, "mean_absolute_difference_as_percent_of_the_mean_size": 49.7, "mean_absolute_difference_in_changes_between_members_as_percent_of_their_mean_size": null}, "rev-vdW-DF2 against r²SCAN+rVV10": {"on_each_member's_sign": {"agree": 5, "disagree": 0}, "on_each_pair's_order": {"agree": 1, "disagree": 0, "too_close_to_tell": 9}, "mean_difference": -0.018, "mean_absolute_difference_as_percent_of_the_mean_size": 4.9, "mean_absolute_difference_in_changes_between_members_as_percent_of_their_mean_size": null}, "RPBE against r²SCAN+rVV10": {"on_each_member's_sign": {"agree": 0, "disagree": 5}, "on_each_pair's_order": {"agree": 0, "disagree": 2, "too_close_to_tell": 8}, "mean_difference": 0.59, "mean_absolute_difference_as_percent_of_the_mean_size": 161.2, "mean_absolute_difference_in_changes_between_members_as_percent_of_their_mean_size": null}, "ωB97M-V on a cluster against r²SCAN+rVV10": {"on_each_member's_sign": {"agree": 2, "disagree": 0}, "on_each_pair's_order": {"agree": 0, "disagree": 0, "too_close_to_tell": 1}, "mean_difference": -0.135, "mean_absolute_difference_as_percent_of_the_mean_size": 37.0, "mean_absolute_difference_in_changes_between_members_as_percent_of_their_mean_size": null}}}, {"quantity": "the reaction energy, in eV", "methods_and_checks": [{"for": ["(001)-2×1 with rebonded SB steps, at two neighbouring rebonded atoms at a step's foot (bare Si and bare Si)", "(001)-2×1 with unrebonded SB steps, at two neighbouring atoms of a step's edge (bare Si and bare Si)", "(111), at two neighbouring top atoms (bare Si and bare Si)"], "about": "Plane-wave PAW DFT on slabs in the DFT code, with no zero-point terms. A learned potential proposed the structures, r²SCAN+rVV10 converged them, and any other method is a single point on those. This sort of step missed our check against measurements. Against 3 measured activation energies of hydrides' and HCl's sticking on Si(001) and Ge(001), with zero-point terms added and the lowest of our mechanisms for each, r²SCAN+rVV10 was off by 0.33 eV on average (98% of their mean size), and too low in each. On the same structures the error was 0.26 eV (77%) in HSE06-D3(BJ), 0.21 eV (62%) in rev-vdW-DF2, 0.19 eV (57%) in RPBE. An apparent activation energy of sticking is only a rough measure of the saddle's energy from the gas. RPBE has no dispersion term, so can put a state that dispersion binds, as it does a large adsorbed molecule, far too high. The methods' agreement is therefore also counted without it."}, {"for": ["(001)-2×1, at the two atoms of one dimer (bare Si and bare Si)", "(110), at two bonded surface atoms (bare Si and bare Si)"], "about": "Plane-wave PAW DFT on slabs in the DFT code, with no zero-point terms. A learned potential proposed the structures, r²SCAN+rVV10 converged them, and any other method is a single point on those. This sort of step missed our check against measurements. Against 3 measured activation energies of hydrides' and HCl's sticking on Si(001) and Ge(001), with zero-point terms added and the lowest of our mechanisms for each, r²SCAN+rVV10 was off by 0.33 eV on average (98% of their mean size), and too low in each. On the same structures the error was 0.26 eV (77%) in HSE06-D3(BJ), 0.21 eV (62%) in rev-vdW-DF2, 0.19 eV (57%) in RPBE. An apparent activation energy of sticking is only a rough measure of the saddle's energy from the gas. RPBE has no dispersion term, so can put a state that dispersion binds, as it does a large adsorbed molecule, far too high. The methods' agreement is therefore also counted without it. A value “on a cluster” is a hybrid's on the slab, corrected to the named method on a cluster that is cut from it, and so isn't independent of that hybrid's."}], "members": [{"member": "(001)-2×1 with rebonded SB steps, at two neighbouring rebonded atoms at a step's foot (bare Si and bare Si)", "note": "Its own record lists a doubt.", "r²SCAN+rVV10": -2.64, "HSE06-D3(BJ)": -2.9, "rev-vdW-DF2": -2.69, "RPBE": -1.91}, {"member": "(001)-2×1 with unrebonded SB steps, at two neighbouring atoms of a step's edge (bare Si and bare Si)", "note": "Its own record lists a doubt.", "r²SCAN+rVV10": -2.34, "HSE06-D3(BJ)": -2.64, "rev-vdW-DF2": -2.39, "RPBE": -1.29}, {"member": "(001)-2×1, at the two atoms of one dimer (bare Si and bare Si)", "r²SCAN+rVV10": -2.49, "HSE06-D3(BJ)": -2.73, "rev-vdW-DF2": -2.35, "RPBE": -1.51}, {"member": "(110), at two bonded surface atoms (bare Si and bare Si)", "r²SCAN+rVV10": -2.38, "CCSD(T) on a cluster": -2.47, "HSE06-D3(BJ)": -2.59, "rev-vdW-DF2": -2.21, "RPBE": -1.28, "ωB97M-V on a cluster": -2.48}, {"member": "(111), at two neighbouring top atoms (bare Si and bare Si)", "r²SCAN+rVV10": -2.53, "HSE06-D3(BJ)": -2.8, "rev-vdW-DF2": -2.61, "RPBE": -1.74}], "agreement": {"margin": 0.03, "all methods but RPBE and CCSD(T) on a cluster and ωB97M-V on a cluster": {"on_each_member's_sign": {"agree": 5, "disagree": 0}, "on_each_pair's_order": {"agree": 8, "disagree": 2}}, "all methods": {"on_each_member's_sign": {"agree": 5, "disagree": 0}, "on_each_pair's_order": {"agree": 8, "disagree": 2}}, "HSE06-D3(BJ) against r²SCAN+rVV10": {"on_each_member's_sign": {"agree": 5, "disagree": 0}, "on_each_pair's_order": {"agree": 9, "disagree": 1}, "mean_difference": -0.256, "mean_absolute_difference_as_percent_of_the_mean_size": 10.3, "mean_absolute_difference_in_changes_between_members_as_percent_of_their_mean_size": 28.0}, "rev-vdW-DF2 against r²SCAN+rVV10": {"on_each_member's_sign": {"agree": 5, "disagree": 0}, "on_each_pair's_order": {"agree": 8, "disagree": 2}, "mean_difference": 0.026, "mean_absolute_difference_as_percent_of_the_mean_size": 4.0, "mean_absolute_difference_in_changes_between_members_as_percent_of_their_mean_size": 92.0}, "RPBE against r²SCAN+rVV10": {"on_each_member's_sign": {"agree": 5, "disagree": 0}, "on_each_pair's_order": {"agree": 9, "disagree": 0, "too_close_to_tell": 1}, "mean_difference": 0.93, "mean_absolute_difference_as_percent_of_the_mean_size": 37.6, "mean_absolute_difference_in_changes_between_members_as_percent_of_their_mean_size": 133.3}}}]}